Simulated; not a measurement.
{"material": "Pt(001) on ZnTiO₃(0001) (ilmenite structure)", "family": "metal films on oxides and halides", "design": {"metal": "Pt(001)", "substrate": "ZnTiO3(0001)"}, "interface": "Pt(001) on ZnTiO₃(0001) (ilmenite structure)", "metal_structure": "fcc", "model": "A clean film on a clean face, at 0 K. It is strained to a common cell with at least six of its atoms to a layer, and never to a smaller one or a multiple of that, even where the two lattices match, so it usually meets the face at many different sites. The work of adhesion is the work to part them, or twice the metal's surface energy if that is less. The contact angle follows from it by the Young–Dupré equation.", "method": "r²SCAN+rVV10 with PAW at 450 eV, in the DFT code. The learned potential PET-MAD searched for the face's reconstruction and the film's placing, and DFT relaxed the lowest that it found, with the ceramic's lower half held and the film's outer layers rigid. There is no dipole correction. Each material's crystal and surface energy, and an insulator's band edges, were calculated once beforehand, and aren't among this design's timed runs.", "check_against_measurements": {"summary": "The work of adhesion was compared with published wetting, mostly read at second hand (Harding 1970, Ogino 1973, Li 1992, Gladkikh 2015, and others). Nearly all is of liquid drops, whose works were divided by 0.78, the median ratio of the liquids' measured tensions to the calculated surface energies. On 46 pairs, changes were 0.73 J/m² off, against 0.84 for predicting none, but changes of substrate alone were no better than predicting none, and Fe, Co and Ni on silica came out about 1 J/m² too low. So the least change is supported only for a change of metal. A single contact angle, fitted to all pairs, does better, at 0.60. Pairs that reacted in the laboratory were left out, though some are allowed here, such as Ti on MgO. The angle was not scored, and the height and the barrier are unchecked. Three pairs that were found later, on Y₂O₃ and BaTiO₃, were missed by 0.4 to 0.6 J/m², and leave those figures nearly as they are. Only 16 of the listed crystals were compared, so the rest are unchecked, as are films of Sb, Bi and compounds.", "properties": {"work of adhesion": {"bar": "missed, with an error in a change of 0.73 J/m² where at most 0.45 was allowed, and 73% of signs right where 80% were needed", "least_change_taken_as_resolved": "0.8 J/m²"}}, "failed": {"a work of adhesion's change between two substrates": "an error in a change of 0.68 J/m², against a bar of 0.45 and 0.60 for predicting no change"}}, "warnings": ["There is no Hubbard U, and no spin unless the metal is a magnet, so electrons that pass to the oxide's cations are poorly described."], "work_of_adhesion_J_per_m2": 1.24, "work_to_part_J_per_m2": 1.24, "work_to_part_before_sides_relax_J_per_m2": 1.77, "work_to_part_by_PET_MAD_J_per_m2": 0.63, "given_back_as_sides_relax_J_per_m2": {"film": 0.13, "ceramic": 0.4}, "contact_angle_degrees": 120, "metal_surface_energy_J_per_m2": 2.5, "ceramic_surface_energy_mean_of_both_faces_J_per_m2": 0.95, "first_layer_above_highest_ceramic_atom_angstrom": 1.92, "first_layer_to_nearest_ceramic_atom": {"Pt–Zn": {"least_angstrom": 2.47, "mean_angstrom": 2.8, "film_atoms": 15, "film_atoms_near_the_least": 9, "near_means_within_angstrom": 0.35}, "Pt–O": {"least_angstrom": 2.13, "mean_angstrom": 2.9, "film_atoms": 15, "film_atoms_near_the_least": 3, "near_means_within_angstrom": 0.35}, "Pt–Ti": {"least_angstrom": 3.55, "mean_angstrom": 3.98, "film_atoms": 15, "film_atoms_near_the_least": 7, "near_means_within_angstrom": 0.35}}, "in_the_top_angstrom_of_a_cell_of_the_bare_face": "1 Zn and 3 O", "area_angstrom2": 110.9, "film_principal_strains": [-0.0017, -0.0394], "angle_as_laid_between_film_shortest_in_plane_bond_and_face_shortest_repeat_degrees": 12.2, "k_mesh": [3, 2, 1], "electron_barrier_with_HSE06_edges_eV": 2.69, "ceramic_HSE06_gap_on_its_mesh_eV": 4.86, "barrier_range_over_the_middle_atoms_eV": 0.38, "barrier_definition": "The bulk's HSE06 conduction edge, lined up on the electrostatic potential at the slab's middle atoms, less the slab's r²SCAN+rVV10 Fermi level. The range is the span of those atoms' line-ups. That span is between single sites of a thin, relaxed slab, and isn't the mean's error. In 173 test designs the innermost atoms alone moved the mean by at most about 0.25 eV.", "bulk_HSE06_and_r2SCAN_edges_seconds_on_16_CPUs": 42, "crystals": ["ZnTiO₃ is indexed in R-3, with a = 5.060 Å, c = 13.821 Å, as DFT relaxed it. It started from the Materials Project's entry mp-14142, which PET-MAD relaxed first."], "structure_relaxed_by_PET_MAD": {"cell_angstrom": [[0.0, 8.764, 0.0], [-12.649, 4.382, 0.0], [0.0, 0.0, 26.861]], "elements": ["Zn", "Zn", "Zn", "Zn", "Zn", "O", "O", "O", "O", "O", "O", "O", "O", "O", "O", "O", "O", "O", "O", "O", "Ti", "Ti", "Ti", "Ti", "Ti", "Ti", "Ti", "Ti", "Ti", "Ti", "O", "O", "O", "O", "O", "O", "O", "O", "O", "O", "O", "O", "O", "O", "O", "Zn", "Zn", "Zn", "Zn", "Zn", "Zn", "Zn", "Zn", "Zn", "Zn", "O", "O", "O", "O", "O", "O", "O", "O", "O", "O", "O", "O", "O", "O", "O", "Ti", "Ti", "Ti", "Ti", "Ti", "Ti", "Ti", "Ti", "Ti", "Ti", "O", "O", "O", "O", "O", "O", "O", "O", "O", "O", "O", "O", "O", "O", "O", "Zn", "Zn", "Zn", "Zn", "Zn", "Pt", "Pt", "Pt", "Pt", "Pt", "Pt", "Pt", "Pt", "Pt", "Pt", "Pt", "Pt", "Pt", "Pt", "Pt", "Pt", "Pt", "Pt", "Pt", "Pt", "Pt", "Pt", "Pt", "Pt", "Pt", "Pt", "Pt", "Pt", "Pt", "Pt", "Pt", "Pt", "Pt", "Pt", "Pt", "Pt", "Pt", "Pt", "Pt", "Pt", "Pt", "Pt", "Pt", "Pt", "Pt", "Pt", "Pt", "Pt", "Pt", "Pt", "Pt", "Pt", "Pt", "Pt", "Pt", "Pt", "Pt", "Pt", "Pt", "Pt"], "positions_angstrom": [[-7.589, 4.385, 5.5], [-10.118, 8.767, 5.5], [-12.648, 4.385, 5.5], [-2.529, 4.385, 5.5], [-5.059, 8.767, 5.5], [-6.703, 6.012, 5.746], [-9.233, 10.393, 5.746], [-11.763, 6.012, 5.746], [-1.644, 6.012, 5.746], [-4.174, 1.63, 5.746], [-6.908, 8.719, 5.747], [-9.438, 4.337, 5.747], [-11.968, 8.719, 5.747], [-1.849, 8.719, 5.747], [-4.379, 4.337, 5.747], [-9.151, 7.189, 5.749], [-11.68, 11.571, 5.749], [-1.561, 2.807, 5.749], [-4.091, 7.189, 5.749], [-6.621, 2.807, 5.749], [-5.059, 5.846, 6.578], [-7.589, 10.228, 6.578], [-10.118, 5.846, 6.578], [-12.648, 10.228, 6.578], [-2.529, 1.464, 6.578], [-7.59, 7.306, 7.065], [-10.12, 11.687, 7.065], [-0.0, 2.924, 7.065], [-2.53, 7.306, 7.065], [-5.06, 2.924, 7.065], [-5.917, 7.166, 7.934], [-8.446, 11.547, 7.934], [-10.976, 7.166, 7.934], [-0.857, 7.166, 7.934], [-3.387, 2.784, 7.934], [-3.481, 5.926, 7.933], [-6.011, 10.308, 7.933], [-8.541, 5.926, 7.933], [-11.071, 10.308, 7.933], [-0.952, 1.545, 7.933], [-5.773, 4.441, 7.935], [-8.302, 8.822, 7.935], [-10.832, 4.441, 7.935], [-0.713, 4.441, 7.935], [-3.243, 8.822, 7.935], [-7.589, 4.382, 8.788], [-10.119, 8.764, 8.788], [0.0, 0.0, 8.788], [-2.53, 4.382, 8.788], [-5.06, 8.764, 8.788], [-5.052, 5.839, 9.55], [-7.573, 10.25, 9.548], [-10.102, 5.822, 9.541], [-0.01, 5.827, 9.511], [-2.534, 1.459, 9.542], [-9.233, 7.446, 10.335], [-11.766, 11.82, 10.32], [-1.675, 3.076, 10.346], [-4.202, 7.462, 10.35], [-6.733, 2.995, 10.615], [-6.857, 5.737, 10.43], [-9.382, 10.195, 10.382], [-11.936, 5.781, 10.337], [-1.842, 5.755, 10.327], [-4.371, 10.193, 10.435], [-6.61, 8.7, 10.399], [-9.102, 4.263, 10.42], [-11.666, 8.676, 10.326], [-1.568, 8.658, 10.332], [-4.158, 4.27, 10.426], [-7.605, 7.324, 11.262], [-10.181, 11.69, 11.244], [0.008, 2.923, 11.217], [-2.491, 7.266, 11.255], [-4.986, 2.917, 11.361], [-7.58, 4.45, 11.78], [-10.125, 8.769, 11.673], [-0.036, 8.775, 11.676], [-2.492, 4.377, 11.722], [-5.011, 8.676, 11.693], [-8.449, 8.637, 12.494], [-11.02, 4.226, 12.488], [-0.836, 4.259, 12.509], [-3.367, 8.579, 12.508], [-5.961, 4.267, 12.835], [-6.003, 7.376, 12.528], [-8.569, 3.119, 12.824], [-11.079, 7.418, 12.491], [-0.93, 7.36, 12.475], [-3.419, 2.996, 12.558], [-8.351, 5.925, 12.534], [-10.813, 10.277, 12.506], [-0.704, 1.51, 12.495], [-3.249, 5.875, 12.5], [-5.622, 10.211, 12.828], [-4.997, 5.957, 13.37], [-7.561, 10.238, 13.03], [-10.238, 5.833, 13.162], [0.055, 5.825, 13.238], [-2.5, 1.376, 13.221], [-15.365, 15.678, 15.427], [-14.481, 13.02, 15.377], [-13.754, 10.366, 15.478], [-12.811, 16.521, 15.384], [-18.762, 17.146, 15.025], [-17.804, 14.58, 14.91], [-16.997, 12.069, 15.39], [-16.249, 18.214, 15.41], [-22.023, 19.127, 15.468], [-21.399, 16.479, 14.95], [-20.374, 13.803, 15.426], [-19.507, 19.917, 15.376], [-11.929, 13.888, 15.357], [-23.86, 15.565, 15.346], [-22.914, 21.728, 15.419], [-14.524, 17.368, 17.404], [-13.663, 14.742, 17.359], [-12.787, 12.144, 17.373], [-11.958, 9.493, 17.386], [-17.876, 19.11, 17.384], [-17.102, 16.501, 17.335], [-16.247, 13.931, 17.291], [-15.359, 11.287, 17.414], [-21.211, 20.853, 17.402], [-20.336, 18.16, 17.318], [-19.55, 15.63, 17.204], [-18.701, 13.013, 17.369], [-23.771, 19.983, 17.381], [-22.861, 17.32, 17.298], [-22.058, 14.764, 17.341], [-15.327, 15.636, 19.398], [-14.484, 13.007, 19.398], [-13.641, 10.378, 19.398], [-12.798, 16.512, 19.398], [-18.7, 17.389, 19.398], [-17.857, 14.76, 19.398], [-17.014, 12.13, 19.398], [-16.171, 18.265, 19.398], [-22.074, 19.141, 19.398], [-21.23, 16.512, 19.398], [-20.387, 13.883, 19.398], [-19.544, 20.018, 19.398], [-11.954, 13.883, 19.398], [-23.76, 15.636, 19.398], [-22.917, 21.77, 19.398], [-14.484, 17.389, 21.361], [-13.641, 14.76, 21.361], [-12.798, 12.131, 21.361], [-11.954, 9.502, 21.361], [-17.857, 19.141, 21.361], [-17.014, 16.512, 21.361], [-16.171, 13.883, 21.361], [-15.327, 11.254, 21.361], [-21.23, 20.894, 21.361], [-20.387, 18.265, 21.361], [-19.544, 15.636, 21.361], [-18.7, 13.007, 21.361], [-23.76, 20.018, 21.361], [-22.917, 17.389, 21.361], [-22.073, 14.76, 21.361]]}, "structure_relaxed_by_DFT": {"cell_angstrom": [[0.0, 8.764, 0.0], [-12.649, 4.382, 0.0], [0.0, 0.0, 26.861]], "elements": ["Zn", "Zn", "Zn", "Zn", "Zn", "O", "O", "O", "O", "O", "O", "O", "O", "O", "O", "O", "O", "O", "O", "O", "Ti", "Ti", "Ti", "Ti", "Ti", "Ti", "Ti", "Ti", "Ti", "Ti", "O", "O", "O", "O", "O", "O", "O", "O", "O", "O", "O", "O", "O", "O", "O", "Zn", "Zn", "Zn", "Zn", "Zn", "Zn", "Zn", "Zn", "Zn", "Zn", "O", "O", "O", "O", "O", "O", "O", "O", "O", "O", "O", "O", "O", "O", "O", "Ti", "Ti", "Ti", "Ti", "Ti", "Ti", "Ti", "Ti", "Ti", "Ti", "O", "O", "O", "O", "O", "O", "O", "O", "O", "O", "O", "O", "O", "O", "O", "Zn", "Zn", "Zn", "Zn", "Zn", "Pt", "Pt", "Pt", "Pt", "Pt", "Pt", "Pt", "Pt", "Pt", "Pt", "Pt", "Pt", "Pt", "Pt", "Pt", "Pt", "Pt", "Pt", "Pt", "Pt", "Pt", "Pt", "Pt", "Pt", "Pt", "Pt", "Pt", "Pt", "Pt", "Pt", "Pt", "Pt", "Pt", "Pt", "Pt", "Pt", "Pt", "Pt", "Pt", "Pt", "Pt", "Pt", "Pt", "Pt", "Pt", "Pt", "Pt", "Pt", "Pt", "Pt", "Pt", "Pt", "Pt", "Pt", "Pt", "Pt", "Pt", "Pt", "Pt", "Pt"], "positions_angstrom": [[-7.589, 4.385, 5.5], [-10.118, 8.767, 5.5], [-12.648, 4.385, 5.5], [-2.529, 4.385, 5.5], [-5.059, 8.767, 5.5], [-6.703, 6.012, 5.746], [-9.233, 10.393, 5.746], [-11.763, 6.012, 5.746], [-1.644, 6.012, 5.746], [-4.174, 1.63, 5.746], [-6.908, 8.719, 5.747], [-9.438, 4.337, 5.747], [-11.968, 8.719, 5.747], [-1.849, 8.719, 5.747], [-4.379, 4.337, 5.747], [-9.151, 7.189, 5.749], [-11.68, 11.571, 5.749], [-1.561, 2.807, 5.749], [-4.091, 7.189, 5.749], [-6.621, 2.807, 5.749], [-5.059, 5.846, 6.578], [-7.589, 10.228, 6.578], [-10.118, 5.846, 6.578], [-12.648, 10.228, 6.578], [-2.529, 1.464, 6.578], [-7.59, 7.306, 7.065], [-10.12, 11.687, 7.065], [-0.0, 2.924, 7.065], [-2.53, 7.306, 7.065], [-5.06, 2.924, 7.065], [-5.917, 7.166, 7.934], [-8.446, 11.547, 7.934], [-10.976, 7.166, 7.934], [-0.857, 7.166, 7.934], [-3.387, 2.784, 7.934], [-3.481, 5.926, 7.933], [-6.011, 10.308, 7.933], [-8.541, 5.926, 7.933], [-11.071, 10.308, 7.933], [-0.952, 1.545, 7.933], [-5.773, 4.441, 7.935], [-8.302, 8.822, 7.935], [-10.832, 4.441, 7.935], [-0.713, 4.441, 7.935], [-3.243, 8.822, 7.935], [-7.589, 4.382, 8.788], [-10.119, 8.764, 8.788], [0.0, 0.0, 8.788], [-2.53, 4.382, 8.788], [-5.06, 8.764, 8.788], [-5.036, 5.834, 9.518], [-7.562, 10.249, 9.516], [-10.095, 5.822, 9.512], [-0.002, 5.831, 9.492], [-2.527, 1.464, 9.517], [-9.228, 7.45, 10.32], [-11.754, 11.824, 10.318], [-1.658, 3.078, 10.34], [-4.192, 7.461, 10.343], [-6.722, 2.993, 10.601], [-6.836, 5.735, 10.407], [-9.364, 10.202, 10.382], [-11.922, 5.785, 10.327], [-1.833, 5.757, 10.323], [-4.363, 10.189, 10.414], [-6.6, 8.706, 10.389], [-9.088, 4.268, 10.407], [-11.651, 8.686, 10.322], [-1.555, 8.664, 10.324], [-4.135, 4.27, 10.411], [-7.599, 7.318, 11.242], [-10.159, 11.698, 11.237], [0.022, 2.925, 11.209], [-2.483, 7.274, 11.241], [-4.966, 2.914, 11.345], [-7.543, 4.446, 11.74], [-10.112, 8.782, 11.658], [-0.013, 8.775, 11.658], [-2.479, 4.378, 11.709], [-5.01, 8.681, 11.669], [-8.439, 8.625, 12.47], [-11.002, 4.233, 12.478], [-0.82, 4.254, 12.5], [-3.367, 8.587, 12.486], [-5.936, 4.271, 12.798], [-6.001, 7.376, 12.5], [-8.543, 3.12, 12.795], [-11.062, 7.43, 12.483], [-0.924, 7.372, 12.458], [-3.406, 2.987, 12.531], [-8.326, 5.922, 12.488], [-10.791, 10.287, 12.501], [-0.675, 1.517, 12.479], [-3.235, 5.876, 12.483], [-5.619, 10.222, 12.793], [-4.976, 5.977, 13.341], [-7.557, 10.229, 12.975], [-10.186, 5.847, 13.09], [0.061, 5.843, 13.183], [-2.468, 1.38, 13.173], [-15.388, 15.645, 15.387], [-14.489, 13.001, 15.312], [-13.724, 10.363, 15.416], [-12.845, 16.511, 15.279], [-18.758, 17.232, 14.981], [-17.876, 14.602, 14.899], [-17.013, 12.086, 15.332], [-16.224, 18.228, 15.357], [-22.066, 19.152, 15.431], [-21.375, 16.509, 14.902], [-20.431, 13.834, 15.378], [-19.55, 19.988, 15.289], [-11.958, 13.882, 15.284], [-23.824, 15.568, 15.302], [-22.944, 21.715, 15.317], [-14.527, 17.359, 17.324], [-13.67, 14.739, 17.288], [-12.792, 12.136, 17.298], [-11.969, 9.474, 17.302], [-17.903, 19.107, 17.284], [-17.116, 16.485, 17.249], [-16.243, 13.902, 17.244], [-15.366, 11.266, 17.328], [-21.233, 20.861, 17.328], [-20.356, 18.162, 17.216], [-19.568, 15.643, 17.144], [-18.712, 13.03, 17.282], [-23.795, 19.987, 17.31], [-22.876, 17.321, 17.222], [-22.076, 14.762, 17.276], [-15.345, 15.62, 19.282], [-14.502, 12.991, 19.282], [-13.659, 10.362, 19.282], [-12.816, 16.497, 19.282], [-18.718, 17.373, 19.282], [-17.875, 14.744, 19.282], [-17.032, 12.115, 19.282], [-16.189, 18.25, 19.282], [-22.092, 19.126, 19.282], [-21.248, 16.497, 19.282], [-20.405, 13.868, 19.282], [-19.562, 20.002, 19.282], [-11.972, 13.868, 19.282], [-23.778, 15.62, 19.282], [-22.935, 21.755, 19.282], [-14.502, 17.373, 21.245], [-13.659, 14.744, 21.245], [-12.816, 12.115, 21.245], [-11.972, 9.486, 21.245], [-17.875, 19.126, 21.245], [-17.032, 16.497, 21.245], [-16.189, 13.868, 21.245], [-15.345, 11.239, 21.245], [-21.248, 20.879, 21.245], [-20.405, 18.25, 21.245], [-19.562, 15.62, 21.245], [-18.718, 12.991, 21.245], [-23.778, 20.002, 21.245], [-22.935, 17.373, 21.245], [-22.092, 14.744, 21.245]]}, "notes_on_the_results": {"warnings": ["The ceramic's top, from which the height is taken, is at its highest Zn, and 0.56 Å above the bare face's. Of the atoms in its outer 1 Å, 5 of 5 Zn have risen by 0.19 to 0.56 Å and 3 of 15 O have risen by 0.25 Å. The rest have kept their heights within 0.1 Å."]}, "run_times": ["search of a film's placings with PET-MAD (160 atoms): 135 s on 16 vCPUs (Intel Xeon).", "r²SCAN+rVV10 relaxation of a slab, 5 runs (60 to 160 atoms): 59 to 621 s each on 16 vCPUs (AMD EPYC, Intel Xeon).", "r²SCAN+rVV10 levels of a slab (160 atoms): 191 s on 16 vCPUs (Intel Xeon)."]}